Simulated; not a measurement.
{"material": "amorphous SiO₂/largely crystalline HfO₂ with an oxide layer of Ac", "family": "dipole layers between amorphous silica and largely crystalline hafnia", "design": {"dopant": "Ac", "codopant": null, "share": 50}, "added_cations_1e14_per_cm2": {"Ac": 7.26}, "method": "Learned potentials made this structure. NEP89 quenched the two films, and PET-MAD relaxed them, and then, with every mass set to 25 u, melted the middle of the stack at 5000 K, held it at 3200 K for 4.5 ps, cooled it to 1400 K in 9 ps and then to 100 K, and relaxed it. r²SCAN at 500 eV (PAW, Γ point, dipole correction) then relaxed it for up to 12 steps, towards 0.12 eV/Å. Atoms tagged 0 stayed where the potentials put them, and those tagged 2 moved as one body. The undoped stacks' and crystalline oxides' values were calculated beforehand in the DFT code, with the same PAW files. A threshold shift is the vacuum step of a blank, which is the same stack with a layer of HfO₂, less this stack's.", "check_against_measurements": "This method missed its check: for six elements, differences between mean shifts were 0.32 V off, where 0.25 was allowed and predicting no change gives 0.44. That supports a large change's direction, and not its size. The other quantities are unchecked. No measured shift was compared for Ac.", "limits": "There is no silicon channel, gate metal or fixed charge, and the layer was put at the interface by hand. The potentials have no explicit long-range electrostatics. PET-MAD's energies favour large dipoles more than r²SCAN's do, so it probably exaggerates differences between layers. The slab's free faces can set its gap. The melt's height is fixed by an assumed volume for each oxide, which the added thickness mostly repeats.", "note": "This is one small glass. Its step scatters from glass to glass by 0.6 to 1.2 V, depending on the layer, so only the mean of many is a prediction. A state's shares are as the DFT code divides it among the atoms, and another division would give other shares.", "zero_of_the_shifts": "The blank only adds HfO₂ to HfO₂, which should shift nothing, yet its vacuum step lies 0.26 ± 0.05 V from that of the stack with no layer, for an unknown cause. So the zero of these shifts is unsure by about that much, and those from the blank were mostly more negative than the measured ones.", "threshold_shift_of_all_cells_V": {"mean": -0.705, "standard_error": 0.076, "cells": 128, "mean_from_the_stack_with_no_layer": -0.44}, "r2SCAN": {"vacuum_step_hafnia_less_silica_eV": -0.134, "slab_gap_eV": 3.809, "highest_filled_state_shares": {"O": 0.95, "Si": 0.0, "Hf": 0.04, "Ac": 0.0}, "lowest_empty_state_shares": {"O": 0.63, "Si": 0.06, "Hf": 0.12, "Ac": 0.2}, "threshold_shift_V": -1.72, "largest_force_left_eV_per_angstrom": 1.044, "dopants": {"Ac": {"effective_coordination_number": 5.46, "oxygen_bond_angstrom": 2.524, "share_of_its_oxygens_on_Si": 0.42, "share_of_its_oxygens_on_Hf": 0.75}}, "Si_O_Si_bridges": 39, "oxygens_on_one_Si": 18, "O_O_bonds": 0}, "structure_from_the_learned_potentials": {"cell_angstrom": [10.5, 10.5, 30.0], "elements": "O O O O O O O O O O Si O O Si O Si O Si Si Si O O Si O Si Si O O O O O O O O O Si Si Si Si O O O O Si Si Si Si O O O O O O Si O Si Si Si O Si Si O O O Si O O O O O O O Hf O O Hf O O O Hf Hf O Hf O Hf Hf Hf Hf O Hf O O Hf O O O Hf Hf Hf O O O O O O O O O O O O Hf Hf O Hf Hf O O O Hf O O Hf O O O O O Hf O O O O O O Hf O O Hf O O O O Hf Ac Ac O O Ac Ac O O O O O Ac O O Ac Ac O O Ac O", "tags": "00000010100110011001011100111000000101111111001101010010101110101011111111121122221111221121212211222221111222121122121111112121212212212211222211111111111111111111", "positions_angstrom": [[5.554, 1.892, 6.288], [6.562, 4.452, 5.78], [10.26, 9.547, 7.726], [0.335, 1.472, 8.844], [4.855, 10.169, 7.653], [3.696, 0.195, 5.312], [8.705, 6.942, 15.762], [0.95, 10.071, 5.399], [8.355, 8.999, 11.047], [6.982, 8.707, 7.754], [5.445, 3.518, 6.582], [3.76, 5.11, 16.062], [9.895, 7.286, 18.704], [2.313, 3.588, 6.216], [0.058, 5.784, 7.991], [3.624, 7.263, 9.9], [9.318, 3.198, 11.691], [0.138, 5.9, 6.377], [1.889, 1.726, 8.448], [8.32, 3.099, 15.581], [4.656, 7.613, 8.558], [4.264, 6.093, 10.908], [9.879, 8.44, 11.112], [6.673, 5.704, 10.249], [2.177, 0.62, 5.772], [10.296, 10.442, 9.054], [6.217, 5.664, 12.926], [2.56, 0.598, 12.37], [7.692, 3.46, 9.73], [8.821, 9.131, 5.695], [3.919, 3.954, 6.124], [5.776, 3.847, 8.172], [0.394, 7.495, 6.027], [2.238, 0.575, 7.38], [6.264, 9.827, 5.512], [5.283, 2.521, 12.91], [7.304, 8.705, 6.14], [2.771, 1.855, 11.359], [0.688, 6.04, 9.423], [8.503, 9.968, 20.216], [8.673, 0.203, 9.13], [3.316, 8.461, 10.933], [2.221, 6.597, 9.369], [1.654, 0.228, 13.736], [7.601, 5.665, 6.222], [6.919, 4.729, 8.976], [7.819, 2.712, 11.164], [6.119, 9.786, 9.878], [7.612, 5.646, 7.845], [1.886, 1.24, 14.987], [9.173, 5.46, 5.776], [6.696, 3.136, 12.272], [2.057, 3.175, 7.764], [10.387, 9.056, 6.183], [0.284, 9.63, 10.38], [5.102, 0.3, 6.168], [7.373, 7.871, 15.959], [5.566, 8.991, 8.518], [0.595, 4.571, 10.107], [7.65, 10.246, 10.265], [5.81, 6.329, 11.486], [7.103, 7.134, 5.685], [7.055, 4.053, 15.132], [1.957, 2.213, 5.35], [0.325, 3.85, 11.518], [1.336, 4.87, 5.866], [8.144, 1.436, 15.36], [10.134, 8.002, 12.642], [2.33, 9.272, 13.992], [10.249, 7.076, 10.272], [2.755, 1.517, 9.789], [4.267, 2.385, 11.619], [9.046, 10.263, 14.653], [10.126, 1.557, 18.714], [8.502, 7.036, 20.956], [1.368, 7.26, 23.156], [9.609, 3.638, 14.75], [4.355, 4.614, 20.36], [8.368, 5.895, 24.631], [10.118, 4.595, 24.26], [4.87, 2.011, 23.159], [4.87, 5.892, 24.628], [10.177, 3.551, 18.273], [3.311, 8.584, 20.088], [3.646, 7.182, 16.481], [8.209, 8.234, 19.287], [6.616, 9.844, 24.258], [6.621, 4.599, 24.259], [6.028, 7.87, 11.762], [6.64, 0.9, 20.485], [6.617, 8.371, 22.866], [1.482, 4.878, 19.879], [1.367, 2.009, 23.16], [1.363, 7.155, 21.092], [1.367, 8.7, 24.681], [8.366, 0.642, 24.635], [0.115, 7.003, 16.638], [10.041, 0.774, 20.535], [10.116, 9.846, 24.259], [3.119, 3.121, 22.874], [10.118, 3.121, 22.872], [8.365, 8.701, 24.678], [4.872, 3.452, 24.685], [0.372, 5.124, 17.152], [7.559, 8.806, 17.292], [0.714, 6.335, 14.842], [10.049, 9.498, 16.056], [4.865, 0.642, 24.63], [10.118, 8.371, 22.869], [3.118, 8.372, 22.868], [0.506, 4.97, 12.656], [8.368, 7.259, 23.153], [3.105, 6.251, 20.468], [8.316, 1.942, 21.044], [4.867, 7.26, 23.154], [3.119, 4.595, 24.261], [1.434, 1.712, 21.013], [1.369, 5.891, 24.629], [6.119, 9.732, 19.409], [5.01, 8.09, 19.151], [9.23, 4.486, 19.765], [4.855, 1.662, 21.046], [10.307, 6.057, 20.463], [3.23, 0.604, 18.887], [8.369, 3.452, 24.685], [0.904, 9.906, 19.89], [10.115, 5.843, 22.673], [3.964, 6.99, 14.344], [8.368, 2.009, 23.16], [1.528, 2.757, 17.442], [1.368, 3.449, 24.688], [3.111, 0.594, 22.674], [6.696, 6.935, 18.993], [3.118, 5.844, 22.674], [10.114, 0.593, 22.675], [2.684, 10.351, 20.63], [4.868, 8.7, 24.682], [6.615, 0.594, 22.674], [5.329, 5.225, 14.735], [4.966, 7.038, 21.016], [1.365, 0.641, 24.633], [6.62, 5.844, 22.671], [6.621, 3.122, 22.871], [3.117, 9.847, 24.259], [1.335, 0.154, 17.368], [4.765, 9.425, 12.827], [8.588, 3.293, 17.156], [6.109, 6.864, 15.871], [1.952, 7.116, 12.93], [3.085, 2.973, 19.482], [1.52, 2.794, 11.773], [4.614, 8.828, 17.192], [4.506, 3.586, 13.878], [5.495, 1.086, 13.606], [7.591, 1.084, 11.203], [6.051, 0.361, 17.108], [1.864, 7.976, 16.819], [6.371, 1.865, 18.76], [6.69, 4.965, 20.425], [8.889, 5.689, 13.638], [0.042, 0.23, 13.441], [3.768, 6.56, 18.457], [1.676, 3.793, 15.305], [7.387, 9.0, 14.727]]}, "structure_after_r2SCAN": {"cell_angstrom": [10.5, 10.5, 30.0], "elements": "O O O O O O O O O O Si O O Si O Si O Si Si Si O O Si O Si Si O O O O O O O O O Si Si Si Si O O O O Si Si Si Si O O O O O O Si O Si Si Si O Si Si O O O Si O O O O O O O Hf O O Hf O O O Hf Hf O Hf O Hf Hf Hf Hf O Hf O O Hf O O O Hf Hf Hf O O O O O O O O O O O O Hf Hf O Hf Hf O O O Hf O O Hf O O O O O Hf O O O O O O Hf O O Hf O O O O Hf Ac Ac O O Ac Ac O O O O O Ac O O Ac Ac O O Ac O", "tags": "00000010100110011001011100111000000101111111001101010010101110101011111111121122221111221121212211222221111222121122121111112121212212212211222211111111111111111111", "positions_angstrom": [[5.554, 1.892, 6.288], [6.562, 4.452, 5.78], [10.26, 9.547, 7.726], [0.335, 1.472, 8.844], [4.855, 10.169, 7.653], [3.696, 0.195, 5.312], [8.898, 7.007, 15.768], [0.95, 10.071, 5.399], [8.375, 9.021, 11.005], [6.982, 8.707, 7.754], [5.445, 3.518, 6.582], [4.12, 5.1, 16.29], [10.23, 7.518, 18.574], [2.313, 3.588, 6.216], [0.058, 5.784, 7.991], [3.626, 7.286, 9.888], [9.374, 3.214, 11.645], [0.138, 5.9, 6.377], [1.889, 1.726, 8.448], [8.523, 3.222, 15.533], [4.656, 7.613, 8.558], [4.238, 6.132, 10.93], [9.896, 8.453, 11.076], [6.62, 5.71, 10.209], [2.177, 0.62, 5.772], [10.296, 10.442, 9.054], [6.304, 5.712, 12.883], [2.635, 0.62, 12.223], [7.744, 3.493, 9.699], [8.821, 9.131, 5.695], [3.919, 3.954, 6.124], [5.776, 3.847, 8.172], [0.394, 7.495, 6.027], [2.238, 0.575, 7.38], [6.264, 9.827, 5.512], [5.336, 2.618, 12.873], [7.304, 8.705, 6.14], [2.839, 1.928, 11.304], [0.684, 6.055, 9.422], [9.007, 10.186, 20.066], [8.675, 0.224, 9.09], [3.346, 8.541, 10.843], [2.213, 6.628, 9.36], [1.785, 0.299, 13.635], [7.601, 5.665, 6.222], [6.919, 4.729, 8.976], [7.864, 2.747, 11.139], [6.133, 9.831, 9.853], [7.612, 5.646, 7.845], [2.069, 1.401, 14.775], [9.173, 5.46, 5.776], [6.741, 3.208, 12.215], [2.057, 3.175, 7.764], [10.387, 9.056, 6.183], [0.307, 9.636, 10.357], [5.102, 0.3, 6.168], [7.601, 7.996, 15.87], [5.566, 8.991, 8.518], [0.608, 4.573, 10.057], [7.672, 10.279, 10.245], [5.813, 6.354, 11.474], [7.103, 7.134, 5.685], [7.202, 4.118, 15.102], [1.957, 2.213, 5.35], [0.372, 3.879, 11.488], [1.336, 4.87, 5.866], [8.371, 1.558, 15.376], [10.219, 8.027, 12.578], [2.537, 9.374, 13.917], [10.202, 7.086, 10.211], [2.814, 1.576, 9.737], [4.319, 2.476, 11.576], [9.258, 10.344, 14.706], [10.469, 1.778, 18.625], [8.925, 7.286, 20.84], [1.822, 7.48, 23.035], [9.761, 3.745, 14.629], [4.747, 4.653, 20.176], [8.822, 6.114, 24.511], [10.572, 4.814, 24.14], [5.325, 2.23, 23.038], [5.325, 6.111, 24.507], [10.447, 3.739, 18.148], [3.996, 9.316, 20.182], [3.956, 7.281, 16.49], [8.502, 8.46, 19.161], [7.07, 10.063, 24.137], [7.075, 4.818, 24.138], [6.022, 7.902, 11.66], [7.202, 1.065, 20.332], [7.071, 8.591, 22.745], [1.849, 5.051, 19.643], [1.821, 2.229, 23.04], [1.837, 7.315, 20.96], [1.821, 8.92, 24.56], [8.82, 0.861, 24.515], [0.358, 7.202, 16.535], [10.591, 0.959, 20.393], [10.57, 10.065, 24.138], [3.573, 3.34, 22.754], [10.572, 3.341, 22.752], [8.819, 8.92, 24.557], [5.326, 3.671, 24.565], [0.651, 5.316, 17.02], [7.845, 9.018, 17.1], [0.804, 6.466, 14.704], [10.379, 9.501, 15.965], [5.319, 0.861, 24.51], [10.572, 8.59, 22.748], [3.572, 8.592, 22.748], [0.603, 5.032, 12.573], [8.822, 7.479, 23.033], [3.499, 6.181, 20.444], [8.801, 2.159, 20.95], [5.321, 7.479, 23.034], [3.573, 4.814, 24.14], [1.904, 2.023, 20.874], [1.823, 6.11, 24.508], [6.652, 9.859, 19.26], [5.294, 8.329, 19.155], [9.603, 4.74, 19.664], [5.32, 1.802, 20.88], [10.718, 6.318, 20.287], [3.804, 1.122, 18.4], [8.823, 3.672, 24.565], [1.517, 10.272, 19.616], [10.57, 6.062, 22.553], [4.06, 6.865, 14.391], [8.822, 2.228, 23.04], [1.702, 2.924, 17.143], [1.822, 3.668, 24.568], [3.565, 0.813, 22.554], [7.005, 7.147, 18.906], [3.572, 6.064, 22.554], [10.568, 0.812, 22.555], [3.406, 11.102, 20.428], [5.322, 8.919, 24.561], [7.069, 0.813, 22.554], [5.491, 5.281, 14.761], [5.271, 7.186, 20.914], [1.819, 0.86, 24.512], [7.074, 6.063, 22.55], [7.075, 3.342, 22.751], [3.571, 10.066, 24.138], [1.694, 0.304, 17.225], [4.834, 9.623, 12.669], [8.833, 3.542, 17.072], [6.312, 6.999, 15.793], [2.1, 7.195, 12.887], [3.548, 3.501, 18.6], [1.573, 2.828, 11.727], [4.863, 8.952, 17.174], [4.589, 3.712, 13.838], [5.554, 1.202, 13.601], [7.618, 1.119, 11.174], [6.198, 0.567, 17.082], [2.161, 8.068, 16.669], [6.87, 2.039, 18.675], [7.12, 5.128, 20.293], [9.022, 5.875, 13.594], [0.172, 0.243, 13.374], [4.01, 6.815, 18.498], [1.75, 3.974, 15.026], [7.696, 9.02, 14.55]]}, "run_times": ["melt and quench of 2 cells with the learned potential PET-MAD, 64 runs (164 atoms): 2,915 to 5,634 s each on 4 vCPUs (AMD EPYC, Intel Xeon).", "r²SCAN relaxation, 128 runs (164 atoms): 361 to 2,056 s each on 16 vCPUs (AMD EPYC, Intel Xeon).", "HSE06 single point, 4 runs (164 atoms): 862 to 1,192 s each on 16 vCPUs (AMD EPYC)."]}